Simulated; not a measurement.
{"formula": "Rh", "space_group": "Fm-3m", "property": "dilute substitutional solute", "of": {"solute": "Cr"}, "method": {"name": "r²SCAN supercell, relaxed in a fixed cell and corrected for its strain", "program": "dft", "known_error": "In pure non-magnetic metals, plain r²SCAN missed 22 measured heats of solution by 0.13 eV on average and up to 0.5, 32 changes of volume by 0.6 Å³ and up to 3.8, with transition metals' the worst, and 18 bindings with a vacancy by 0.07 eV and up to 0.2, and all three heats at saturation were 0.3 to 0.7 eV too high."}, "notes": ["One atom of Cr took the place of one of Rh in a supercell of 48 atoms that repeats every 9.3 Å, and the atoms were relaxed in the fixed cell.", "No site between the atoms was calculated. Each relaxation kept its starting symmetry, so a lower form with less would have been missed. Zero-point motion and the entropy of vibrations are left out."], "values": {"replaces": "Rh", "heat_of_solution_from_its_element_eV": -0.55, "heat_of_solution_at_saturation_eV": 0.07, "change_of_volume_Å3_per_solute_atom": -0.8, "solute_moment_μB": 2.5}, "structure": {"cell": {"a": 3.8}, "sites": [["Rh", "4a", 0, 0, 0]], "relaxed_in": "r²SCAN", "starting_structure": "a measured one from the Crystallography Open Database"}, "ground_state": {"method": "r²SCAN", "program": "dft", "energy_above_hull_meV_per_atom": 0, "magnetic_order": "none"}, "notes_on_the_results": {"notes": ["Its heat of solution is −0.55 eV, counted from antiferromagnetic bcc Cr (space group Im-3m), so dissolving it gives off heat. At saturation the heat is 0.07 eV, with a chemical potential, counted from the element at 0 K, of −0.62 eV for Cr, in equilibrium with solid CrRh₃ from the Materials Project. The higher that is, the less dissolves. r²SCAN puts the magnetic metal Cr too low in energy beside many of its compounds, so a heat that is counted from it may be some tenths of an eV too high, above all where the solute loses its moment.", "Relaxing moves the nearest atoms: 12 Rh by 0.02 Å inwards on average. By the cell's stress and the host's bulk modulus, each atom of Cr would shrink the crystal by 0.8 Å³, or 6% of a mean atom's volume. The Cr has a moment of 2.52 μB. A real solute's may fluctuate or be screened, which this calculation can't show, and its size and heat depend on it. The cell has a net moment of 0.40 μB, along the solute's. The host's largest moments, up to 0.10 μB, are on 10 Rh at 2.7 Å from the solute's site."]}, "run_times": {"this_property": ["Choice of a supercell: 4 s on 16 vCPUs (AMD EPYC).", "r²SCAN single point, 3 runs (1 atom, 12,096 k-points): 37 to 44 s each on 4 vCPUs (AMD EPYC), summing to 2.0 min.", "r²SCAN single point, 2 runs (48 atoms, spin-polarised): 52 s (3×3×3 k-mesh) and 6.1 min (252 k-points) on 16 vCPUs (AMD EPYC).", "r²SCAN relaxation in a fixed cell, 3 runs (48 atoms, 3×3×3 k-mesh, 4 steps): from 37 s to 79 s (spin-polarised) on 16 vCPUs (AMD EPYC), summing to 2.7 min.", "Together these used 2.7 vCPU-hours.", "Its runs, timed or not, include those on the perfect crystal, but not any shared ones behind its elements' energies and its competing phases."]}}